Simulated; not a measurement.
{"formula": "LiHSO4", "space_group": "P2_1/c", "property": "electronic permittivity and Born charges", "method": {"name": "HSE06 perturbation theory, with the ions held, on the structure from r²SCAN+rVV10", "program": "dft", "known_error": "In our tests of HSE06 on 19 crystals without moments, the electronic permittivity was typically 2% from the measured one, and at worst 35% too low, but no tested crystal was molecular or hydrogen-bonded."}, "notes": ["The indices and the reflectance, at normal incidence, hold well below the gap and above the vibrations, and the polarisability is by Clausius and Mossotti's relation. A single permittivity is a mean over directions, and the single index and the reflectance follow from the mean electronic permittivity. The principal indices are listed lowest first, and the birefringence is their spread.", "Tensors have x along a and y in the plane of a and b, and a Born tensor is that of the atom at its site's listed position, with a row for each direction of the field. An element's sites are numbered in the structure's order.", "The structure's stability wasn't tested in HSE06.", "The remaining notes are on the crystal's structure and ground state.", "The gap in r²SCAN+rVV10 is typically 20 to 30% too narrow, by our tests."], "values": {"electronic_permittivity": 2.21, "refractive_index": 1.49, "principal_refractive_indices": [1.469, 1.475, 1.517], "birefringence": 0.048, "reflectance_below_the_gap": 0.038, "electronic_polarisability_Å3_per_formula_unit": 5.21, "electronic_permittivity_tensor": [[2.17, 0, -0.01], [0, 2.3, 0], [-0.01, 0, 2.16]], "born_charges_e": [{"site": "Li", "mean": 1.17, "tensor": [[1.07, 0.04, -0.03], [0.01, 1.18, -0.01], [-0.02, -0.06, 1.26]]}, {"site": "H", "mean": 0.79, "tensor": [[0.56, -0.53, -0.26], [-0.37, 1.31, 0.51], [-0.12, 0.29, 0.48]]}, {"site": "S", "mean": 3.38, "tensor": [[3.29, 0.16, 0.17], [-0.31, 3.52, 0.12], [0.03, -0.09, 3.31]]}, {"site": "O1", "mean": -1.38, "tensor": [[-1.1, -0.03, -0.52], [0.02, -1.08, -0.04], [-0.43, -0.03, -1.95]]}, {"site": "O2", "mean": -1.29, "tensor": [[-1.1, 0.42, 0.26], [0.32, -1.52, -0.45], [0.27, -0.54, -1.26]]}, {"site": "O3", "mean": -1.43, "tensor": [[-0.94, -0.06, 0.18], [0.12, -2.24, -0.24], [0.17, -0.24, -1.09]]}, {"site": "O4", "mean": -1.24, "tensor": [[-1.79, -0.42, 0.2], [-0.5, -1.17, 0.25], [0.11, 0.13, -0.74]]}]}, "structure": {"cell": {"a": 4.928, "b": 7.199, "c": 8.564, "beta": 92.77}, "sites": [["Li", "4e", 0.0128, 0.1978, 0.0047], ["H", "4e", 0.3426, 0.6165, 0.2684], ["S", "4e", 0.2901, 0.5164, 0.7887], ["O", "4e", 0.1793, 0.5083, 0.6265], ["O", "4e", 0.1937, 0.1336, 0.3825], ["O", "4e", 0.2506, 0.7001, 0.8582], ["O", "4e", 0.3955, 0.0024, 0.7165]], "relaxed_in": "r²SCAN+rVV10", "starting_structure": "a calculated one from the Materials Project"}, "ground_state": {"method": "r²SCAN+rVV10", "program": "dft", "energy_above_hull_meV_per_atom": 0, "magnetic_order": "none"}, "notes_on_the_results": {"notes": ["Light that passes straight through the layers has indices of 1.471 and 1.517, which differ by 0.046."]}, "run_times": {"this_property": ["HSE06 single point (28 atoms, 12 k-points): 16 s on 16 vCPUs (AMD EPYC).", "HSE06 DFPT permittivity and Born charges with their ground state (28 atoms, 12 k-points, further k-points of its own for the field's response): 53 s on 16 vCPUs (AMD EPYC).", "Together these used 18 vCPU-minutes."]}}